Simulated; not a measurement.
{"formula": "LiNbO3", "space_group": "R3c", "property": "the elastic constants, and the bulk, shear and Young's moduli", "method": {"name": "small strains, starting from the crystal as relaxed in MS2", "program": "VASP 6.6.1", "run_in": "MS2", "as_run": ["VASP strained the relaxed crystal, in MS2."], "in_general": "The cell is strained slightly along each independent direction, its atoms are relaxed, and the elastic constants are read from the stresses, in the ground state's own method and magnetic order. The moduli are Hill's means for a dense polycrystal at 0 K. They say how a perfect crystal gives at first, and nothing of when it yields or breaks. Our DFT code, VASP or ABINIT gives the forces and stresses, and our own scripts fit the constants to them. Outside our DFT code they also relax the atoms, and they correct VASP's stress for its cutoff."}, "notes": ["VASP strained the relaxed crystal, in MS2."], "caution": "Some of these results are doubtful; see the notes after them.", "structure": {"cell": {"a": 5.127, "c": 13.863}, "sites": [["Li", "6a", 0, 0, 0], ["Nb", "6a", 0, 0, 0.2182], ["O", "18b", 0.0439, 0.3443, 0.281]], "relaxed_in": "MS2", "starting_structure": "a measured one from the Crystallography Open Database"}, "values": {"bulk_modulus_in_GPa": null, "shear_modulus_in_GPa": null, "Young's_modulus_in_GPa": null}, "notes_on_the_results": {"notes": ["Stiffness: no reliable result. Two cells with opposite strains lie on average 0.07 meV per atom lower than they would if their stress were linear in the strain, so the stresses give no reliable elastic constants. That happens where the atoms are about to shift off their places, and any strain of that kind tips them.", "A linear fit to the stresses all the same gives, in GPa, C₁₁ = 207, C₁₂ = 66.2, C₁₃ = 69.8, C₃₃ = 239, C₄₄ = 56.9, C₁₄ = 11.8 (atoms relaxed under strains of about 1%, x along a and y in the plane of a and b). Hill's mean of those gives a bulk modulus of 118 GPa and a shear modulus of 65.2 GPa. These numbers may be far off, and don't count as results."]}, "run_times": {"this_calculation": ["The learned potential PET-OMat, finite-difference Hessian to precondition DFT's relaxation, 5 runs (10 atoms): 6 to 8 s each on 4 vCPUs (AMD EPYC), summing to 37 s.", "VASP, MS2 relaxation in a fixed cell for the elastic constants, 5 runs (10 atoms, 6×6×6 k-mesh): from 2.0 min (2 steps) to 7.2 min (6 steps) on 16 vCPUs, summing to 25 min.", "Together these used 6.8 vCPU-hours."]}}